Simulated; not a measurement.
{"formula": "LiTaTeO6", "space_group": "R3", "property": "electric field gradients and quadrupole couplings", "method": {"name": "r²SCAN", "program": "dft", "known_error": "In our tests on 74 crystals, 83 quadrupole couplings of various elements lay typically 10% from the measured ones, and within 25% four times in five, though small ones can be far off."}, "notes": ["The gradients are for atoms at rest. Vzz is the tensor's principal value of largest size. A coupling is the size of eQVzz/h, for the isotope's tabulated quadrupole moment Q (Stone, IAEA, INDC(NDS)-0833, 2021). A site's number counts its element's sites in the structure's order.", "Spin–orbit coupling is left out, which can move the gradients at and beside Ta and Te. In our tests it moved some heavy elements' by next to nothing, and Bi's in Bi₂Se₃ by over half.", "The remaining notes are on the crystal's structure and ground state.", "In a wide-gap oxide of Ti, V, Nb, Ta, Mo or W, the gap in r²SCAN is typically 0 to 15% below the measured edge of absorption, by our tests."], "values": {"sites": {"Li": {"Vzz_1e21_V_per_m2": 0.133, "asymmetry": 0.0, "Vzz_axis": "along c", "isotope": "7Li", "quadrupole_coupling_size_MHz": 0.129, "highest_NQR_line_MHz": 0.064}, "Ta": {"Vzz_1e21_V_per_m2": -0.101, "asymmetry": 0.0, "isotope": "181Ta", "quadrupole_coupling_size_MHz": 7.71, "highest_NQR_line_MHz": 1.65}, "Te": {"Vzz_1e21_V_per_m2": -1.56, "asymmetry": 0.0}, "O1": {"Vzz_1e21_V_per_m2": 10.8, "asymmetry": 0.15, "isotope": "17O", "quadrupole_coupling_size_MHz": 6.66, "highest_NQR_line_MHz": 1.99}, "O2": {"Vzz_1e21_V_per_m2": 12.4, "asymmetry": 0.25, "isotope": "17O", "quadrupole_coupling_size_MHz": 7.65, "highest_NQR_line_MHz": 2.27}}}, "structure": {"cell": {"a": 5.124, "c": 13.428}, "sites": [["Li", "3a", 0, 0, 0], ["Ta", "3a", 0, 0, 0.28], ["Te", "3a", 0, 0, 0.7807], ["O", "9b", 0.0137, 0.4064, 0.536], ["O", "9b", 0.0458, 0.7065, 0.3691]], "relaxed_in": "r²SCAN", "starting_structure": "a calculated one, made by putting other elements into a structure from the Materials Project or the Crystallography Open Database and relaxing it with the learned potential PET-OMat"}, "ground_state": {"method": "r²SCAN", "program": "dft", "energy_above_hull_meV_per_atom": 0, "magnetic_order": "none"}, "run_times": {"this_property": ["r²SCAN single point with electric field gradients (9 atoms, 432 k-points): 16 s on 4 vCPUs (Intel Xeon)."]}}